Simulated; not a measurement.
{"formula": "TlDySe2", "space_group": "R-3m", "property": "phonon spectrum", "method": {"name": "harmonic phonons by finite displacements in r²SCAN+rVV10", "program": "Our DFT code for the forces and phonopy 4.13 for the interpolation, with our own scripts for the force constants and sums", "known_error": "In our tests of r²SCAN on insulators without moments, the highest optical frequency at Γ, without any longitudinal shift, was typically 1.3% from the measured one (91 crystals) and the entropy at 298 K 1.2% (62), with nine in ten within about 6 and 4%, but one soft polar mode was 30% too low."}, "notes": ["The force constants are from frozen waves at 8 distinct wavevectors, on a superlattice that is at least 16 Å across.", "The LO–TO splitting is from Born charges and ε∞ found by perturbation theory in our DFT code with r²SCAN.", "The optical frequencies at Γ are without the shift of the longitudinal modes.", "The sums over the modes are given whether or not the crystal survives to each temperature, and leave out anharmonicity and thermal expansion.", "The sums also lack the part of the 4f electrons that are held in the core.", "An instability between the calculated wavevectors could be missed, as could a weak one to a uniform strain.", "The Debye temperature is that of a Debye spectrum with the same mean frequency, and can lie far from the usual one, which rests on the sound waves.", "The dispersion's lines are in the reciprocal axes of the conventional cell, and run from Γ up to the wave that doubles the primitive cell. A point with * is interpolated, which is least sure for the lowest branches, and can make a real mode imaginary. At ζ = 0 the longitudinal modes have their shift for that direction.", "Wavevectors q are in the reciprocal axes of the conventional cell.", "The vibrations are calculated without spin–orbit coupling, which can shift them with such heavy atoms.", "Our tests of these vibrations against measurement had no crystal with a partly filled 4f shell in the core.", "The remaining notes are on the crystal's structure and ground state.", "Dy is calculated as trivalent, with its 4f electrons held in the core, so their moment and levels are left out. Its PAW file is pslibrary's, regenerated with an added f projector that was set by agreement with VASP.", "The gap in r²SCAN+rVV10 is typically 20 to 30% too narrow, by our tests.", "The ground state's values with spin–orbit coupling are our DFT code's without it, plus the changes that VASP finds in r²SCAN, since our DFT code can't add it with our PAW files that hold 4f electrons in the core."], "structure": {"cell": {"a": 4.127, "c": 23.085}, "sites": [["Tl", "3a", 0, 0, 0], ["Dy", "3b", 0, 0, 0.5], ["Se", "6c", 0, 0, 0.2353]], "relaxed_in": "r²SCAN+rVV10", "starting_structure": "a calculated one from the Materials Project"}, "values": {"has_imaginary_modes": false, "highest_frequency_cm-1": 200, "optical_frequencies_at_gamma_cm-1": [44, 44, 67, 126, 126, 133, 133, 165, 167], "highest_longitudinal_frequency_at_gamma_cm-1": 200, "frequencies_at_zone_boundary_cm-1": {"q = (0, 0, 3/2)": [33, 33, 36, 36, 62, 70, 129, 129, 130, 130, 170, 199], "q = (0, 1/2, 1)": [36, 36, 45, 68, 71, 112, 130, 131, 137, 145, 150, 167], "q = (1/2, 0, 1/2)": [38, 39, 54, 69, 72, 112, 119, 127, 133, 150, 164, 167]}, "dispersion_cm-1": {"(ζ, 0, 0)": {"ζ = 0": [0, 0, 0, 44, 47, 67, 126, 133, 133, 165, 167, 191], "ζ = 3/8*": [37, 41, 49, 66, 69, 105, 128, 131, 133, 145, 157, 175], "ζ = 3/4": [27, 32, 43, 55, 65, 83, 129, 133, 140, 152, 155, 172], "ζ = 9/8*": [29, 33, 43, 46, 55, 70, 128, 131, 135, 143, 168, 188], "ζ = 3/2": [36, 36, 45, 68, 71, 112, 130, 131, 137, 145, 150, 167]}, "(ζ, ζ, 0)": {"ζ = 0": [0, 0, 0, 44, 47, 67, 126, 133, 133, 165, 167, 191], "ζ = 1/6*": [33, 39, 46, 63, 68, 88, 131, 134, 141, 147, 154, 178], "ζ = 1/4": [38, 40, 47, 65, 85, 106, 133, 136, 139, 147, 149, 165], "ζ = 1/3*": [37, 46, 46, 67, 104, 105, 126, 130, 137, 153, 155, 163], "ζ = 1/2": [36, 36, 45, 68, 71, 112, 130, 131, 137, 145, 150, 167]}, "(0, 0, ζ)": {"ζ = 0": [0, 0, 0, 44, 44, 98, 126, 126, 133, 133, 167, 200], "ζ = 3/8*": [11, 11, 17, 43, 43, 96, 126, 126, 133, 133, 167, 200], "ζ = 3/4*": [20, 20, 34, 42, 42, 89, 127, 127, 132, 132, 169, 199], "ζ = 9/8*": [29, 29, 39, 39, 50, 79, 128, 128, 131, 131, 170, 199], "ζ = 3/2": [33, 33, 36, 36, 62, 70, 129, 129, 130, 130, 170, 199]}}, "density_of_states": {"bin_width_cm-1": 10, "percent_of_modes": [0, 0, 2, 13, 11, 2, 10, 4, 2, 2, 3, 1, 8, 14, 9, 8, 6, 3, 1, 0]}, "mean_frequency_cm-1": 102, "mean_frequency_by_element_cm-1": {"Tl": 44, "Dy": 102, "Se": 131}, "debye_temperature_of_the_mean_frequency_K": 196, "widest_gap_cm-1": 6, "branch_groups": [{"branches": 6, "range_cm-1": [0, 113], "kinetic_energy_percent": {"Tl": 50, "Dy": 31, "Se": 20}}, {"branches": 6, "range_cm-1": [119, 200], "kinetic_energy_percent": {"Se": 80, "Dy": 19}}], "zero_point_energy_meV_per_atom": 19.0, "vibrational_free_energy_meV_per_atom": {"50 K": 17, "100 K": 9, "200 K": -22, "298 K": -65, "600 K": -240, "1000 K": -533}, "vibrational_entropy_J_per_K_mol_atoms": {"50 K": 9.6, "100 K": 21.5, "200 K": 36.9, "298 K": 46.5, "600 K": 63.8, "1000 K": 76.4}, "isochoric_heat_capacity_J_per_K_mol_atoms": {"50 K": 13.3, "100 K": 20.4, "200 K": 23.6, "298 K": 24.3, "600 K": 24.8, "1000 K": 24.9}, "isochoric_specific_heat_at_298_K_J_per_g_K": 0.186, "mean_on_site_force_constant_N_per_m": {"Tl": 26, "Dy": 117, "Se": 85}, "rms_displacement_along_one_axis_at_298_K_Å": {"Tl": 0.148, "Dy": 0.093, "Se": 0.097}, "rms_displacement_along_one_axis_at_0_K_Å": {"Tl": 0.045, "Dy": 0.036, "Se": 0.043}, "rms_displacement_by_axis_at_298_K_Å": {"Tl": {"c": 0.149, "perpendicular to c": 0.148}, "Dy": {"c": 0.103, "perpendicular to c": 0.088}, "Se": {"c": 0.099, "perpendicular to c": 0.096}}}, "ground_state": {"method": "r²SCAN+rVV10", "program": "our DFT code", "energy_above_hull_meV_per_atom": 0, "magnetic_order_without_4f_moments": "none"}, "notes_on_the_results": {"notes": ["The zone's boundary is listed only where a wave doubles the cell. The softest mode there has 99% of its kinetic energy on Tl, and moves the atoms mostly perpendicular to c. Tl moves furthest."]}, "run_times": {"this_property": ["Our DFT code, r²SCAN+rVV10 single point, 7 runs (4 atoms, 256 k-points): 11 to 25 s each on 4 vCPUs (AMD EPYC), summing to 2.2 min.", "Our DFT code, r²SCAN+rVV10 single point, 27 runs: from 13 s (8 atoms, 128 k-points) to 41 s (16 atoms, 64 k-points) on 16 vCPUs (AMD EPYC), summing to 11 min.", "Our DFT code, r²SCAN DFPT permittivity and Born charges with their ground state (4 atoms, 196 k-points, 256-point k-mesh for the field's response in a reduced basis, 2,376-point k-mesh for the sum of the electric susceptibility): 4.0 min on 4 vCPUs (AMD EPYC).", "phonopy, phonon spectrum and thermal properties from given force constants (4 atoms): 2 s on 4 vCPUs (AMD EPYC).", "phonopy, phonon density of states from given force constants (4 atoms): 2 s on 4 vCPUs (AMD EPYC).", "phonopy, phonon dispersion from given force constants (4 atoms): 2 s on 4 vCPUs (AMD EPYC).", "Together these used 3.4 vCPU-hours."]}}